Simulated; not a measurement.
{"formula": "Y4MgFe", "space_group": "C2/m", "property": "relaxed structure and formation energy", "method": {"name": "r²SCAN", "program": "dft", "known_error": "On magnetic metals in our tests, it missed measured formation enthalpies by 0.08 eV per atom and volumes by 2% on average. Its competing phases and elements may have used any of our builds. Put on one zero, their energies agreed within 0.13 meV per atom in nine of ten, but about one magnetic run in fifty ended in another state."}, "notes": ["The hull is built from a list of measured and predicted phases of these elements, in the same method. Most of those were relaxed by a learned potential and then loosely by DFT, which in a few left the potential's cell as it was.", "In our tests the cohesive energies of 22 transition metals missed by 0.4 eV per atom on average, and a compound carries its elements' errors in proportion.", "The states at the Fermi level are averaged over about 0.1 eV.", "A label such as Y1 counts that element's sites, in the structure's order.", "The crystal's structure is within 0.1 Å of space group Immm.", "The formation energy is relative to hcp Y (ferromagnetic in r²SCAN, unlike the real metal; the moments lower that metal by about 40 meV per Y atom), hcp Mg and ferromagnetic bcc Fe.", "Our list of phases has no other structure of this formula, so none was compared.", "r²SCAN puts the magnetic metals Cr, Fe and Co too low in energy beside many of their compounds, so one that has been made can seem unstable, most of all where that element is among its competing phases. In our tests, the formation energies of CoSb, Co₂P, Zr₂Co, HfCo₂, FeGe, FeSi and Cr₃Si lay about 0.1 to 0.2 eV per atom above measured ones, but those of Pt's alloys with Cr or Fe (CrPt₃, FePt, FePt₃ and Fe₃Pt) lay about as far below.", "r²SCAN can give a metal moments that are too large, or that the real one lacks, and can choose the wrong order."], "values": {"formation_energy_eV_per_atom": 0.056, "energy_above_hull_meV_per_atom": 97, "cohesive_energy_eV_per_atom": 3.75, "band_gap_eV": 0.0, "states_at_fermi_level_per_eV_per_atom": 0.96, "unenhanced_sommerfeld_coefficient_mJ_per_K2_per_mol_of_atoms": 2.27, "density_g_per_cm3": 4.29, "volume_Å3_per_atom": 28.08, "magnetic_order": "antiferromagnetic", "kind_of_order_is_decided_in_this_method": true, "net_moment_μB_per_formula_unit": 0.0, "dimensions_of_bonding": 3, "is_polar": false, "nearest_neighbours_Å": {"Fe–Fe": 2.3, "Y–Fe": 2.77, "Y–Mg": 3.4}, "neighbours": {"Y1": "2 Fe at 2.77 Å (80° apart), 7 Y at 3.19 to 3.48 Å and 2 Mg at 3.40 Å", "Y2": "2 Fe at 3.24 Å, 8 Y (2 at 3.45, 2 at 3.60 and 4 at 3.62 Å) and 4 Mg (1 at 3.51, 1 at 3.59 and 2 at 3.74 Å)", "Y3": "2 Fe at 2.93 and 2.95 Å (46° apart), 7 Y at 3.47 to 3.75 Å and 3 Mg (1 at 3.47, 1 at 3.57 and 1 at 3.63 Å)", "Mg": "12 Y at 3.40 to 3.74 Å [anticuboctahedron]", "Fe": "1 Fe at 2.30 Å and 8 Y at 2.77 to 3.24 Å"}, "lowest_mixture_of_other_formulas": [{"formula": "Y", "share_of_atoms": 0.457}, {"formula": "YMg", "space_group": "Pm-3m", "share_of_atoms": 0.333, "formation_energy_eV_per_atom": -0.112, "structure_is_from": "the Materials Project"}, {"formula": "Y6Fe23", "space_group": "Fm-3m", "share_of_atoms": 0.21, "formation_energy_eV_per_atom": -0.017, "structure_is_from": "the Materials Project"}], "energy_above_that_mixture_meV_per_atom": 97}, "structure": {"cell": {"a": 16.601, "b": 7.448, "c": 5.839, "beta": 111}, "sites": [["Y", "4g", 0, 0.2143, 0], ["Y", "4i", 0.3245, 0, 0.8177], ["Y", "8j", 0.1209, 0.2376, 0.6248], ["Mg", "4i", 0.1938, 0, 0.1926], ["Fe", "4i", 0.5008, 0, 0.6977]], "relaxed_in": "r²SCAN", "before_relaxation": {"source": "a calculated one from the Alexandria database", "space_group": "C2/m", "cell": {"a": 16.664, "b": 7.252, "c": 5.836, "beta": 110.39}, "sites": [["Y", "4g", 0, 0.2304, 0], ["Y", "4i", 0.3217, 0, 0.806], ["Y", "8j", 0.1201, 0.2438, 0.6202], ["Mg", "4i", 0.1929, 0, 0.1898], ["Fe", "4i", 0.4854, 0, 0.67]]}}, "notes_on_the_results": {"notes": ["DFT reaches this structure both by itself and after a learned potential has taken the relaxation's first steps. No distortion of lower symmetry was looked for, except any that an order of spins or orbitals brings, so the crystal may be unstable against one.", "Against the structure on which the magnetic orders were first compared, the lowest one's relaxation shifts atoms by up to 0.04 Å."]}, "run_times": {"relaxation_and_ground_state": ["The learned potential PET-OMat, first guess at the structure, which DFT may not use (12 atoms): 16 s on 4 vCPUs (AMD EPYC).", "r²SCAN single point, 3 runs (12 atoms): from 15 s (96 k-points, light settings) to 47 s (32 k-points, spin-polarised) on 4 vCPUs (AMD EPYC), summing to 96 s.", "r²SCAN single point, 21 runs (spin-polarised): from 11 s (12 atoms, 84 k-points, light settings) to 1.9 min (24 atoms, 162 k-points) on 16 vCPUs, summing to 15 min.", "r²SCAN relaxation, 6 runs: from 25 s (12 atoms, 48 k-points, spin-polarised, 6 steps) to 88 s (24 atoms, 72 k-points, spin-polarised, 5 steps) on 16 vCPUs (AMD EPYC), summing to 5.4 min.", "r²SCAN single point with band energies (24 atoms, 162 k-points, bands at 112 k-points, spin-polarised): 3.3 min on 16 vCPUs (AMD EPYC).", "Together these used 6.3 vCPU-hours."]}}